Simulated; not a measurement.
{"series": "Ions by the loss of OtBu from ZrClₙ(OtBu), in the gas", "what_changes": "the number of Cl ligands, n", "about": "These values are gathered from the members' own records, and the series may have further members that aren't given here. A pair of members is compared in the methods that have both. The methods disagree on it if two put it in opposite orders, each by more than any stated margin, and it's otherwise too close to tell if one is within that margin. Signs are counted likewise. A percentage is null where the mean size is within the margin. Agreement between methods doesn't show that they're right.", "quantities": [{"quantity": "the threshold at 0 K of dissociative attachment, with the electron on what is lost, in eV", "methods_and_checks": ["A threshold is the least energy that an electron has to bring for the parts at rest, with no barrier or resonance calculated, and a negative one means that the step gives out energy. Single points in PySCF, in a triple-zeta basis with diffuse functions (quadruple zeta for CCSD(T)), on ωB97X-D3(BJ) structures, with a shared spin–orbit shift and, unless the value is vertical, zero-point energy. A member may never have been made. Each ion has the lowest form that any start reached. Other isomers weren't searched for, and may lie lower. Thresholds of attachment aren't checked against measurements."], "members": [{"member": "e⁻ + Zr(OtBu) → Zr + OtBu⁻", "note": "In the reference determinant of B2GP-PLYP-D3(BJ), Zr(OtBu) is a mixture of spins (⟨S²⟩ is 0.94, against 0.75 for a pure doublet), which makes B2GP-PLYP-D3(BJ) less sure. One determinant may give only part of the spin–orbit lowering of the free Zr, so thresholds that produce it may be too high.", "ωB97M-V": 3.11, "PBE0-D3(BJ)": 3.2, "r²SCAN-D4": 3.14, "B2GP-PLYP-D3(BJ)": 3.18, "CCSD(T)": 3.23}, {"member": "e⁻ + ZrCl2(OtBu) → ZrCl2 + OtBu⁻", "ωB97M-V": 3.62, "PBE0-D3(BJ)": 3.59, "r²SCAN-D4": 3.54, "B2GP-PLYP-D3(BJ)": 3.73}, {"member": "e⁻ + ZrCl3(OtBu) → ZrCl3 + OtBu⁻", "ωB97M-V": 3.36, "PBE0-D3(BJ)": 3.36, "r²SCAN-D4": 3.3, "B2GP-PLYP-D3(BJ)": 3.51}], "agreement": {"margin": 0.05, "all methods": {"on_each_member's_sign": {"agree": 3, "disagree": 0}, "on_each_pair's_order": {"agree": 3, "disagree": 0}}, "PBE0-D3(BJ) against ωB97M-V": {"on_each_member's_sign": {"agree": 3, "disagree": 0}, "on_each_pair's_order": {"agree": 3, "disagree": 0}, "mean_difference": 0.02, "mean_absolute_difference_as_percent_of_the_mean_size": 1.2, "mean_absolute_difference_in_changes_between_members_as_percent_of_their_mean_size": 23.5}, "r²SCAN-D4 against ωB97M-V": {"on_each_member's_sign": {"agree": 3, "disagree": 0}, "on_each_pair's_order": {"agree": 3, "disagree": 0}, "mean_difference": -0.0367, "mean_absolute_difference_as_percent_of_the_mean_size": 1.7, "mean_absolute_difference_in_changes_between_members_as_percent_of_their_mean_size": 21.6}, "B2GP-PLYP-D3(BJ) against ωB97M-V": {"on_each_member's_sign": {"agree": 3, "disagree": 0}, "on_each_pair's_order": {"agree": 3, "disagree": 0}, "mean_difference": 0.11, "mean_absolute_difference_as_percent_of_the_mean_size": 3.3, "mean_absolute_difference_in_changes_between_members_as_percent_of_their_mean_size": 15.7}}}, {"quantity": "the threshold at 0 K of dissociative ionisation, in eV", "methods_and_checks": ["A threshold is the least energy that an electron has to bring for the parts at rest, with no barrier or resonance calculated, and a negative one means that the step gives out energy. Single points in PySCF, in a triple-zeta basis with diffuse functions (quadruple zeta for CCSD(T)), on ωB97X-D3(BJ) structures, with a shared spin–orbit shift and, unless the value is vertical, zero-point energy. A member may never have been made. Each ion has the lowest form that any start reached. Other isomers weren't searched for, and may lie lower. The check that follows covers only the members that are marked as within it. On 16 measured thresholds of dissociative ionisation (of halomethanes, three hydrides and three carbonyls), ωB97M-V is off by a mean of 0.25 eV (2.1%), which passes the limit of 3% that was set beforehand, as do its trends."], "members": [{"member": "e⁻ + Zr(OtBu) → Zr⁺ + OtBu + 2 e⁻", "note": "In the reference determinant of B2GP-PLYP-D3(BJ), Zr(OtBu) is a mixture of spins (⟨S²⟩ is 0.94, against 0.75 for a pure doublet), which makes B2GP-PLYP-D3(BJ) less sure. One determinant may give only part of the spin–orbit lowering of the free Zr⁺, so thresholds that produce it may be too high.", "ωB97M-V": 11.44, "PBE0-D3(BJ)": 11.19, "r²SCAN-D4": 11.21, "B2GP-PLYP-D3(BJ)": 11.53, "CCSD(T)": 11.74}, {"member": "e⁻ + ZrCl2(OtBu) → ZrCl2⁺ + OtBu + 2 e⁻", "ωB97M-V": 12.6, "PBE0-D3(BJ)": 12.47, "r²SCAN-D4": 12.45, "B2GP-PLYP-D3(BJ)": 12.79}, {"member": "e⁻ + ZrCl3(OtBu) → ZrCl3⁺ + OtBu + 2 e⁻", "ωB97M-V": 13.02, "PBE0-D3(BJ)": 12.83, "r²SCAN-D4": 12.78, "B2GP-PLYP-D3(BJ)": 13.17}], "agreement": {"margin": 0.05, "all methods": {"on_each_member's_sign": {"agree": 3, "disagree": 0}, "on_each_pair's_order": {"agree": 3, "disagree": 0}}, "PBE0-D3(BJ) against ωB97M-V": {"on_each_member's_sign": {"agree": 3, "disagree": 0}, "on_each_pair's_order": {"agree": 3, "disagree": 0}, "mean_difference": -0.19, "mean_absolute_difference_as_percent_of_the_mean_size": 1.5, "mean_absolute_difference_in_changes_between_members_as_percent_of_their_mean_size": 7.6}, "r²SCAN-D4 against ωB97M-V": {"on_each_member's_sign": {"agree": 3, "disagree": 0}, "on_each_pair's_order": {"agree": 3, "disagree": 0}, "mean_difference": -0.207, "mean_absolute_difference_as_percent_of_the_mean_size": 1.7, "mean_absolute_difference_in_changes_between_members_as_percent_of_their_mean_size": 5.7}, "B2GP-PLYP-D3(BJ) against ωB97M-V": {"on_each_member's_sign": {"agree": 3, "disagree": 0}, "on_each_pair's_order": {"agree": 3, "disagree": 0}, "mean_difference": 0.143, "mean_absolute_difference_as_percent_of_the_mean_size": 1.2, "mean_absolute_difference_in_changes_between_members_as_percent_of_their_mean_size": 6.3}}}, {"quantity": "the threshold at 0 K of dissociative attachment, with the electron on what remains, in eV", "methods_and_checks": ["A threshold is the least energy that an electron has to bring for the parts at rest, with no barrier or resonance calculated, and a negative one means that the step gives out energy. Single points in PySCF, in a triple-zeta basis with diffuse functions (quadruple zeta for CCSD(T)), on ωB97X-D3(BJ) structures, with a shared spin–orbit shift and, unless the value is vertical, zero-point energy. A member may never have been made. Each ion has the lowest form that any start reached. Other isomers weren't searched for, and may lie lower. Thresholds of attachment aren't checked against measurements."], "members": [{"member": "e⁻ + Zr(OtBu) → Zr⁻ + OtBu", "note": "In the reference determinant of B2GP-PLYP-D3(BJ), Zr(OtBu) is a mixture of spins (⟨S²⟩ is 0.94, against 0.75 for a pure doublet), which makes B2GP-PLYP-D3(BJ) less sure. One determinant may give only part of the spin–orbit lowering of the free Zr⁻, so thresholds that produce it may be too high.", "ωB97M-V": 4.59, "PBE0-D3(BJ)": 4.26, "r²SCAN-D4": 4.18, "B2GP-PLYP-D3(BJ)": 4.82, "CCSD(T)": 4.81}, {"member": "e⁻ + ZrCl2(OtBu) → ZrCl2⁻ + OtBu", "ωB97M-V": 3.84, "PBE0-D3(BJ)": 3.98, "r²SCAN-D4": 3.92, "B2GP-PLYP-D3(BJ)": 4.09}, {"member": "e⁻ + ZrCl3(OtBu) → ZrCl3⁻ + OtBu", "note": "The methods disagree on the spin of ZrCl3⁻: the triplet is lower in PBE0-D3(BJ), by up to 0.02 eV. The relaxed ZrCl3⁻ is taken as the singlet in every method. In the reference determinant of B2GP-PLYP-D3(BJ), ZrCl3⁻ is a mixture of spins (⟨S²⟩ is 0.62, against 0.00 for a pure singlet), which makes B2GP-PLYP-D3(BJ) less sure.", "ωB97M-V": 3.71, "PBE0-D3(BJ)": 3.73, "r²SCAN-D4": 3.73, "B2GP-PLYP-D3(BJ)": 4.04}], "agreement": {"margin": 0.05, "all methods": {"on_each_member's_sign": {"agree": 3, "disagree": 0}, "on_each_pair's_order": {"agree": 2, "disagree": 0, "too_close_to_tell": 1}}, "PBE0-D3(BJ) against ωB97M-V": {"on_each_member's_sign": {"agree": 3, "disagree": 0}, "on_each_pair's_order": {"agree": 3, "disagree": 0}, "mean_difference": -0.0567, "mean_absolute_difference_as_percent_of_the_mean_size": 4.0, "mean_absolute_difference_in_changes_between_members_as_percent_of_their_mean_size": 53.4}, "r²SCAN-D4 against ωB97M-V": {"on_each_member's_sign": {"agree": 3, "disagree": 0}, "on_each_pair's_order": {"agree": 3, "disagree": 0}, "mean_difference": -0.103, "mean_absolute_difference_as_percent_of_the_mean_size": 4.2, "mean_absolute_difference_in_changes_between_members_as_percent_of_their_mean_size": 55.7}, "B2GP-PLYP-D3(BJ) against ωB97M-V": {"on_each_member's_sign": {"agree": 3, "disagree": 0}, "on_each_pair's_order": {"agree": 2, "disagree": 0, "too_close_to_tell": 1}, "mean_difference": 0.27, "mean_absolute_difference_as_percent_of_the_mean_size": 6.7, "mean_absolute_difference_in_changes_between_members_as_percent_of_their_mean_size": 11.4}}}]}